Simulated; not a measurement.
{"formula": "Sm2MoO6", "space_group": "C2/c", "property": "phonon spectrum", "method": {"name": "harmonic phonons by finite displacements in r²SCAN", "program": "Our DFT code for the forces and phonopy 4.13 for the interpolation, with our own scripts for the force constants and sums", "known_error": "In our tests of r²SCAN on insulators without moments, the highest optical frequency at Γ, without any longitudinal shift, was typically 1.3% from the measured one (91 crystals) and the entropy at 298 K 1.2% (62), with nine in ten within about 6 and 4%, but one soft polar mode was 30% too low."}, "notes": ["The force constants are from frozen waves at 6 distinct wavevectors, on a superlattice that is at least 10 Å across.", "The LO–TO splitting is from Born charges and ε∞ found by perturbation theory in our DFT code with r²SCAN.", "The optical frequencies at Γ are without the shift of the longitudinal modes.", "The sums over the modes are given whether or not the crystal survives to each temperature, and leave out anharmonicity and thermal expansion.", "The sums also lack the part of the 4f electrons that are held in the core.", "An instability between the calculated wavevectors could be missed, as could a weak one to a uniform strain.", "The Debye temperature is that of a Debye spectrum with the same mean frequency, and can lie far from the usual one, which rests on the sound waves.", "The dispersion's lines are in the reciprocal axes of the conventional cell, and run from Γ up to the wave that doubles the primitive cell. A point with * is interpolated, which is least sure for the lowest branches, and can make a real mode imaginary. At ζ = 0 the longitudinal modes have their shift for that direction. Only the lowest and the highest modes are listed, and … stands for the rest.", "Wavevectors q are in the reciprocal axes of the conventional cell.", "Our tests of these vibrations against measurement had no crystal with a partly filled 4f shell in the core.", "The remaining notes are on the crystal's structure and ground state.", "Sm is calculated as trivalent, with its 4f electrons held in the core, so their moment and levels are left out. Its PAW file is pslibrary's, regenerated with an added f projector that was set by agreement with VASP.", "Sm's empty 4f level may really lie below the conduction band, and narrow the gap.", "The gap in r²SCAN is usually too narrow, unless a real 4f level lies inside it."], "structure": {"cell": {"a": 16.617, "b": 11.277, "c": 5.465, "beta": 108.17}, "sites": [["Sm", "4e", 0, 0.1098, 0.25], ["Sm", "4e", 0, 0.6336, 0.25], ["Sm", "8f", 0.1703, 0.1167, 0.8813], ["Mo", "8f", 0.1537, 0.3577, 0.4392], ["O", "8f", 0.0742, 0.2379, 0.5849], ["O", "8f", 0.0808, 0.4659, 0.4824], ["O", "8f", 0.0923, 0.017, 0.0795], ["O", "8f", 0.1063, 0.2796, 0.1388], ["O", "8f", 0.2276, 0.2981, 0.7337], ["O", "8f", 0.2325, 0.4457, 0.3618]], "relaxed_in": "r²SCAN", "starting_structure": "a calculated one from the Materials Project"}, "values": {"has_imaginary_modes": false, "highest_frequency_cm-1": 877, "optical_frequencies_at_gamma_cm-1": [76, 81, 82, 90, 94, 95, 102, 102, 104, 105, 110, 118, 120, 121, 125, 131, 131, 132, 140, 142, 143, 143, 153, 154, 157, 167, 169, 170, 175, 179, 182, 191, 195, 202, 203, 209, 211, 212, 216, 222, 228, 229, 243, 246, 257, 267, 269, 278, 281, 282, 288, 304, 310, 315, 323, 333, 333, 339, 344, 360, 366, 367, 369, 373, 374, 382, 392, 393, 396, 396, 403, 433, 434, 438, 441, 446, 448, 472, 480, 486, 490, 508, 514, 516, 525, 563, 576, 580, 603, 700, 706, 707, 713, 729, 733, 747, 751, 765, 779, 784, 835, 846, 855, 860, 866], "highest_longitudinal_frequency_at_gamma_cm-1": 876, "frequencies_at_zone_boundary_cm-1": {"q = (1/2, 1/2, 0)": [45, 47, 54, 55, 82, 85, 87, 90, 92, 100, 101, 108, 109, 112, 112, 120, 121, 123, 128, 133, 134, 137, 139, 145, 149, 150, 153, 157, 167, 170, 175, 177, 181, 189, 192, 197, 199, 199, 209, 213, 220, 222, 224, 230, 236, 239, 243, 247, 271, 276, 278, 288, 292, 301, 303, 312, 316, 326, 328, 333, 343, 345, 356, 358, 364, 371, 373, 383, 389, 391, 393, 404, 410, 411, 426, 432, 433, 445, 447, 451, 481, 484, 487, 491, 508, 512, 544, 547, 556, 578, 585, 599, 704, 710, 718, 718, 730, 731, 756, 758, 765, 772, 819, 842, 846, 858, 866, 876], "q = (1, 0, 0)": [51, 53, 56, 57, 63, 81, 81, 87, 91, 97, 112, 114, 117, 118, 118, 119, 121, 127, 129, 129, 131, 135, 140, 144, 145, 157, 158, 162, 168, 170, 170, 178, 179, 186, 188, 190, 200, 204, 206, 212, 214, 218, 224, 235, 236, 238, 240, 255, 260, 273, 279, 292, 301, 306, 308, 311, 313, 322, 327, 336, 339, 353, 358, 363, 365, 372, 372, 386, 388, 389, 394, 396, 403, 403, 412, 432, 437, 446, 448, 454, 481, 484, 487, 488, 510, 514, 545, 557, 558, 576, 587, 595, 702, 707, 716, 725, 726, 733, 742, 755, 781, 784, 816, 846, 855, 858, 860, 877], "q = (1, 0, 1/2)": [70, 70, 78, 78, 87, 87, 95, 95, 100, 100, 103, 103, 108, 108, 114, 114, 125, 125, 128, 128, 142, 142, 149, 149, 154, 154, 161, 161, 172, 172, 175, 175, 190, 190, 192, 192, 200, 200, 207, 207, 214, 214, 238, 238, 247, 247, 256, 256, 286, 286, 292, 292, 308, 308, 318, 318, 324, 324, 336, 336, 342, 342, 367, 367, 380, 380, 384, 384, 392, 392, 400, 400, 416, 416, 418, 418, 428, 428, 451, 451, 485, 485, 498, 498, 508, 508, 520, 520, 547, 547, 578, 578, 695, 695, 734, 734, 743, 743, 752, 752, 786, 786, 818, 818, 851, 851, 856, 856], "q = (1/2, 1/2, 1/2)": [72, 74, 81, 84, 87, 89, 91, 96, 96, 101, 103, 110, 110, 111, 112, 115, 116, 119, 123, 131, 142, 142, 145, 148, 153, 154, 157, 168, 170, 176, 177, 182, 183, 186, 189, 194, 197, 203, 205, 210, 214, 219, 233, 236, 238, 254, 254, 265, 278, 292, 296, 299, 307, 316, 316, 318, 325, 327, 337, 340, 341, 343, 360, 362, 365, 376, 381, 386, 392, 397, 404, 407, 408, 412, 416, 426, 430, 435, 447, 456, 485, 487, 496, 501, 505, 506, 519, 523, 539, 552, 569, 584, 696, 698, 728, 731, 742, 742, 747, 755, 784, 793, 808, 821, 851, 851, 857, 859], "q = (0, 0, 1/2)": [72, 72, 82, 82, 95, 95, 98, 98, 99, 99, 104, 104, 110, 110, 116, 116, 117, 117, 121, 121, 139, 139, 148, 148, 149, 149, 167, 167, 172, 172, 178, 178, 187, 187, 191, 191, 200, 200, 205, 205, 218, 218, 234, 234, 247, 247, 260, 260, 274, 274, 300, 300, 311, 311, 325, 325, 327, 327, 335, 335, 345, 345, 368, 368, 373, 373, 385, 385, 396, 396, 400, 400, 408, 408, 418, 418, 434, 434, 450, 450, 485, 485, 500, 500, 506, 506, 523, 523, 544, 544, 574, 574, 696, 696, 734, 734, 737, 737, 748, 748, 792, 792, 814, 814, 851, 851, 858, 858]}, "dispersion_cm-1": {"(ζ, 0, 0)": {"ζ = 0": [0, 0, 0, 76, 82, 82, 90, 94, 96, 102, 102, 105, 105, 110, 117, 120, 121, 125, "…", 839, 855, 860, 866, 871], "ζ = 1/2*": [28, 31, 55, 64, 75, 83, 85, 87, 89, 96, 101, 111, 114, 116, 116, 121, "…", 843, 855, 861, 861, 875], "ζ = 1": [51, 53, 56, 57, 63, 81, 81, 87, 91, 97, 112, 114, 117, 118, 118, "…", 845, 855, 858, 860, 877]}, "(0, ζ, 0)": {"ζ = 0": [0, 0, 0, 76, 81, 82, 90, 94, 95, 102, 102, 105, 105, 110, 117, 121, 121, "…", 835, 846, 860, 866, 876], "ζ = 1/2*": [32, 42, 67, 70, 71, 75, 77, 97, 99, 100, 106, 108, 110, 116, 116, "…", 842, 845, 860, 862, 877], "ζ = 1": [51, 53, 56, 57, 63, 81, 81, 87, 91, 97, 112, 114, 117, 118, 118, "…", 845, 855, 858, 860, 877]}, "(0, 0, ζ)": {"ζ = 0": [0, 0, 0, 76, 81, 82, 90, 94, 96, 102, 102, 105, 105, 110, 117, 120, 121, "…", 835, 846, 855, 860, 866], "ζ = 1/4*": [44, 45, 73, 87, 87, 88, 92, 94, 98, 100, 101, 102, 105, 110, 116, "…", 826, 848, 854, 859, 862], "ζ = 1/2": [72, 72, 82, 82, 95, 95, 98, 98, 99, 99, 104, 104, 110, 110, 116, 116, 117, 117, 121, 121, 139, 139, 148, 148, 149, 149, 167, 167, 172, 172, "…", 748, 748, 792, 792, 814, 814, 851, 851, 858, 858]}}, "density_of_states": {"bin_width_cm-1": 50, "percent_of_modes": [1, 8, 14, 11, 9, 5, 9, 9, 7, 4, 5, 3, 0, 1, 5, 3, 3, 3]}, "mean_frequency_cm-1": 349, "mean_frequency_by_element_cm-1": {"Sm": 138, "Mo": 285, "O": 430}, "debye_temperature_of_the_mean_frequency_K": 670, "widest_gap_cm-1": 91, "branch_groups": [{"branches": 92, "range_cm-1": [0, 603], "kinetic_energy_percent": {"O": 63, "Sm": 26, "Mo": 11}}, {"branches": 16, "range_cm-1": [694, 877], "kinetic_energy_percent": {"O": 86, "Mo": 13}}], "zero_point_energy_meV_per_atom": 65.0, "vibrational_free_energy_meV_per_atom": {"50 K": 65, "100 K": 63, "200 K": 53, "298 K": 35, "600 K": -57, "1000 K": -234}, "vibrational_entropy_J_per_K_mol_atoms": {"50 K": 1.5, "100 K": 5.7, "200 K": 14.1, "298 K": 21.1, "600 K": 36.1, "1000 K": 48.2}, "isochoric_heat_capacity_J_per_K_mol_atoms": {"50 K": 3.5, "100 K": 8.8, "200 K": 15.7, "298 K": 19.2, "600 K": 23.1, "1000 K": 24.2}, "isochoric_specific_heat_at_298_K_J_per_g_K": 0.351, "mean_on_site_force_constant_N_per_m": {"Sm": 216, "Mo": 781, "O": 215}, "rms_displacement_along_one_axis_at_298_K_Å": {"Sm": 0.07, "Mo": 0.067, "O": 0.087}, "rms_displacement_along_one_axis_at_0_K_Å": {"Sm": 0.031, "Mo": 0.033, "O": 0.057}, "rms_displacement_by_axis_at_298_K_Å": {"Sm": {"a": 0.072, "b": 0.07, "c": 0.068}, "Mo": {"a": 0.067, "b": 0.07, "c": 0.066}, "O": {"a": 0.087, "b": 0.088, "c": 0.088}}}, "ground_state": {"method": "r²SCAN", "program": "our DFT code", "energy_above_hull_meV_per_atom": 0, "magnetic_order_without_4f_moments": "none"}, "notes_on_the_results": {"notes": ["The zone's boundary is listed only where a wave doubles the cell. The softest mode there has 77% of its kinetic energy on Sm, 12% on O and 11% on Mo."]}, "run_times": {"this_property": ["Our DFT code, r²SCAN single point, 247 runs: from 27 s (36 atoms, 64 k-points) to 4.9 min (72 atoms, 32 k-points) on 16 vCPUs, summing to 7.2 h.", "Our DFT code, r²SCAN DFPT permittivity and Born charges with their ground state (36 atoms, 36 k-points, 288-point k-mesh for the field's response in a reduced basis): 19 min on 16 vCPUs (AMD EPYC).", "phonopy, phonon spectrum and thermal properties from given force constants (36 atoms): 11 s on 4 vCPUs (AMD EPYC).", "phonopy, phonon density of states from given force constants (36 atoms): 4 s on 4 vCPUs (AMD EPYC).", "phonopy, phonon dispersion from given force constants (36 atoms): 2 s on 4 vCPUs (AMD EPYC).", "Together these used 121 vCPU-hours."]}}